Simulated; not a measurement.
{"formula": "CuScOSe", "space_group": "P4/nmm", "property": "lattice thermal conductivity", "of": {"temperature_K": 600}, "method": {"name": "the phonons' Boltzmann equation with three-phonon, four-phonon and isotope scattering, and wave-like tunnelling between branches, on forces from r²SCAN", "program": "The DFT code, phono3py 4.13 and FourPhonon 1.3, with our own scripts for the force constants", "known_error": "In our tests near 300 K, some in PBEsol, crystals that were too anharmonic for this method or had imaginary modes came out at 0.3 to 4 times the measured value."}, "notes": ["The crystal is taken as perfectly ordered, and any mixing of its elements on one kind of site, as in a solid solution, would usually lower the conductivity, and greatly if their masses differ widely.", "Wavevectors q are in the reciprocal axes of the conventional cell.", "The remaining notes are on the crystal's structure and ground state.", "r²SCAN puts Cu's and Ag's filled d levels too high, so such a compound's gap is typically 0.6 to 1.1 eV too narrow, and can close."], "caution": "Some of these results are doubtful; see the notes after them.", "structure": {"origin_choice": 2, "cell": {"a": 3.68, "c": 8.712}, "sites": [["Cu", "2a", 0.75, 0.25, 0], ["Sc", "2c", 0.25, 0.25, 0.3852], ["O", "2b", 0.75, 0.25, 0.5], ["Se", "2c", 0.25, 0.25, 0.8054]], "relaxed_in": "r²SCAN", "starting_structure": "a calculated one from the Open Quantum Materials Database"}, "values": {"conductivity_W_per_m_K": null}, "ground_state": {"method": "r²SCAN", "program": "dft", "energy_above_hull_meV_per_atom": 61, "magnetic_order": "none"}, "notes_on_the_results": {"notes": ["The conductivity isn't settled, since at 600 K the calculated widths of its phonons are on average 19.0% of their frequencies, counting none as over 100%, and we trust this perturbation theory only up to 8%. The fitted force constants give no imaginary phonon.", "The solution itself came to 1.58 W/(m K), as a mean over directions. That and the figures below may be far off, and count as no values. In our tests, crystals that were too anharmonic mostly came out at 0.4 to 0.9 times their measured conductivities, but CuI at 4 times. The force constants were fitted to the forces in 90 randomly displaced supercells, with Born charges found by perturbation theory with r²SCAN.", "By direction, the solution came to 2.09 W/(m K) in the plane of a and b, and 0.54 along c.", "The heat capacity is 2.71 MJ/(m³ K). In displacements as large as classical thermal motion's, the cubic forces are 26% of the harmonic ones. The strongest bonds set that figure, which says little of a loosely held atom. Over all the modes, most of which carry little heat, the phonons' widths are on average 19.0% of their frequencies. Four-phonon collisions make 18% of the scattering of those that carry the heat.", "Half of the heat is carried by phonons below 371 cm⁻¹, and nine tenths below 517, in a spectrum that reaches 640. Half is carried by free paths of over 1.4 nm, in modes that hold 7.0% of the heat capacity. Half is carried by phonons that are faster than 3.4 km/s, and half by those that live longer than 0.36 ps. These medians follow whichever modes still carry the heat, so more scattering can raise them. Those figures are of the mean over directions. In the worst one, half of the heat is carried by modes that hold 0.12% of the heat capacity, and the carriers' velocities have a median component that way of 2.1 km/s, and their lifetimes a median of 1.7 ps. In the best, those are 5.5%, 2.8 km/s and 0.36 ps.", "By frequency, in steps of 100 cm⁻¹ from zero, the shares of the heat are 21, 10, 10, 18, 29 and 10%, with 2% above 600. By branch, counted from the lowest at each wavevector, the first 6 carry 4, 6, 6, 3, 2 and 1%, and the other 18 together 78%.", "These are the 8 modes with the largest shares of the heat on this mesh of 1,125 wavevectors, each with its number of equivalent wavevectors, its frequency, speed and lifetime, and their joint share: branch 3 at q = (0, 0, 1/5), ×2, 38 cm⁻¹, 4.8 km/s, 8.5 ps, 2.2%; branch 2 at q = (1/15, 0, 1/5), ×8, 28 cm⁻¹, 2.5 km/s, 3.7 ps, 0.8%; branch 3 at q = (1/15, 0, 0), ×4, 33 cm⁻¹, 4.3 km/s, 2.1 ps, 0.6%; branch 1 at q = (1/15, 0, 0), ×4, 10 cm⁻¹, 1.9 km/s, 10 ps, 0.6%; branch 22 at q = (2/15, 1/15, 2/5), ×16, 529 cm⁻¹, 6.0 km/s, 0.40 ps, 0.6%; branch 22 at q = (2/5, 4/15, 2/5), ×16, 414 cm⁻¹, 6.0 km/s, 0.40 ps, 0.6%; branch 3 at q = (1/15, 0, 1/5), ×8, 42 cm⁻¹, 3.4 km/s, 1.5 ps, 0.6%; branch 22 at q = (2/5, 4/15, 1/5), ×16, 414 cm⁻¹, 5.9 km/s, 0.39 ps, 0.6%. The modes nearest Γ also stand for the longer waves that the mesh misses, so their shares, and those of the lowest frequencies, depend on the mesh. The four-phonon rates are sampled at random, so the lifetime and share of a mode that is scattered mostly that way can be far off.", "It would be 20% higher without four-phonon scattering, the same with one isotope of each element, and 2% lower by relaxation times, which treat every collision as resisting the flow. Tunnelling between modes gives 23% of it, or 0.36 W/(m K), which is left out of the shares of the heat above. Our own correction for the longest sound waves, which phono3py's mesh samples poorly, gives 2% of the conductivity. In grains of 100 nm, whose walls scatter every phonon, it is 1.54 W/(m K), or 97% as much. That includes 0.36 W/(m K) of tunnelling, which was calculated again with the walls' scattering added to the modes' widths. Of the heat in those grains, tunnelling aside, half is carried below 376 cm⁻¹ and nine tenths below 525, and the lowest three branches carry 14%. With tunnelling, the conductivity within such a grain is 2.06 W/(m K) along a, 2.06 along b and 0.50 along c. Tunnelling isn't calculated again for the mean values without four-phonon scattering and with one isotope of each element, but is held at 0.36 W/(m K).", "By the fitted force constants, the lowest optical mode at Γ is 48 cm⁻¹, moving the atoms mostly perpendicular to c, with 51% of its kinetic energy on Sc, 30% on Cu and 14% on O; and the lowest mode of the waves that double the cell, at Z, is 28 cm⁻¹, moving the atoms mostly perpendicular to c, with 59% of its kinetic energy on Cu and 41% on Se. Under 40 cm⁻¹ the fit can be off by tens of cm⁻¹, and can hide a weak instability. A mode can be low because its atoms are heavy, so these shares needn't show which atom is held most loosely.", "At 600 K its phonons are strongly damped. Heat then also shifts their frequencies, which is left out, and can change the value by a third or more.", "A separate calculation of its harmonic spectrum, by frozen waves, found no imaginary mode at its own wavevectors."]}, "run_times": {"this_property": ["Drawing of randomly displaced supercells: 1 s on 4 vCPUs (AMD EPYC).", "r²SCAN single point, 80 runs: from 17 s (24 atoms, 16 k-points) to 33 s (40 atoms, 10 k-points) on 4 vCPUs (AMD EPYC), summing to 35 min.", "r²SCAN single point, 14 runs: from 13 s (40 atoms, 16 k-points) to 33 s (40 atoms, 42 k-points) on 16 vCPUs, summing to 3.9 min.", "r²SCAN DFPT permittivity and Born charges with their ground state (8 atoms, 128 k-points, 432-point k-mesh for the density and further k-points of its own for the field's response): 61 s on 4 vCPUs (AMD EPYC).", "phono3py and FourPhonon, phonon Boltzmann transport with three-phonon scattering and randomly sampled four-phonon processes, after a fit of force constants to given forces (8 atoms, 1,125 three-phonon q-points): 2.3 min on 16 vCPUs (AMD EPYC).", "Together these used 4.1 vCPU-hours."]}}